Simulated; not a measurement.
{"formula": "Ba3In4Al2", "space_group": "C2/m", "property": "relaxed structure and formation energy", "method": {"name": "r²SCAN", "program": "dft", "known_error": "On alloys and other crystals with few anions or none in our tests, it missed measured formation enthalpies by 0.05 eV per atom and volumes by 1.5% on average. Its competing phases and elements may have used any of our builds. Put on one zero, their energies agreed within 0.13 meV per atom in nine of ten, but about one magnetic run in fifty ended in another state."}, "notes": ["A learned potential took the relaxation's first steps, and DFT finished it. No distortion of lower symmetry was looked for, except any that an order of spins or orbitals brings, so the crystal may be unstable against one.", "The hull is built from a list of measured and predicted phases of these elements, in the same method. Most of those were relaxed by a learned potential and then loosely by DFT, which in a few left the potential's cell as it was.", "The states at the Fermi level are averaged over about 0.1 eV.", "A label such as Ba1 counts that element's sites, in the structure's order.", "The formation energy is relative to bcc Ba, tetragonal In and fcc Al.", "Our list of phases has no other structure of this formula, so none was compared."], "structure": {"cell": {"a": 13.375, "b": 4.77, "c": 9.813, "beta": 95.88}, "sites": [["Ba", "2a", 0, 0, 0], ["Ba", "4i", 0.3348, 0, 0.3353], ["In", "4i", 0.0579, 0, 0.3843], ["In", "4i", 0.2799, 0, 0.9374], ["Al", "4i", 0.3891, 0, 0.7201]], "relaxed_in": "r²SCAN", "before_relaxation": {"source": "a calculated one from the Alexandria database", "space_group": "C2/m", "cell": {"a": 13.399, "b": 4.796, "c": 9.841, "beta": 96.24}, "sites": [["Ba", "2a", 0, 0, 0], ["Ba", "4i", 0.3346, 0, 0.3359], ["In", "4i", 0.058, 0, 0.384], ["In", "4i", 0.2802, 0, 0.9367], ["Al", "4i", 0.3893, 0, 0.7199]]}}, "values": {"formation_energy_eV_per_atom": -0.491, "energy_above_hull_meV_per_atom": 45, "cohesive_energy_eV_per_atom": 3.03, "band_gap_eV": 0.0, "states_at_fermi_level_per_eV_per_atom": 0.54, "unenhanced_sommerfeld_coefficient_mJ_per_K2_per_mol_of_atoms": 1.28, "density_g_per_cm3": 4.93, "volume_Å3_per_atom": 34.6, "magnetic_order": "none", "dimensions_of_bonding": 3, "is_polar": false, "nearest_neighbours_Å": {"In–Al": 2.71, "Ba–Al": 3.77, "Ba–In": 3.77}, "neighbours": {"Ba1": "8 In (2 at 3.77, 4 at 3.79 and 2 at 3.86 Å) and 4 Al at 3.82 Å", "Ba2": "4 Al (1 at 3.77, 1 at 3.79 and 2 at 3.82 Å) and 8 In at 3.78 to 3.90 Å", "In1": "2 Al at 2.72 Å, 1 In at 2.88 Å and 6 Ba (1 at 3.77, 1 at 3.78 and 4 at 3.81 Å)", "In2": "1 Al at 2.71 Å, 2 In at 2.83 Å and 6 Ba (4 at 3.79, 1 at 3.86 and 1 at 3.90 Å)", "Al": "3 In (1 at 2.71 and 2 at 2.72 Å) and 6 Ba (1 at 3.77, 1 at 3.79 and 4 at 3.82 Å)"}, "lowest_mixture_of_other_formulas": [{"formula": "BaIn2", "space_group": "Imma", "share_of_atoms": 0.667, "formation_energy_eV_per_atom": -0.655, "structure_is_from": "the Materials Project"}, {"formula": "Ba21Al40", "space_group": "P31m", "share_of_atoms": 0.308, "formation_energy_eV_per_atom": -0.298, "structure_is_from": "the Materials Project"}, {"formula": "BaAl4", "space_group": "I4/mmm", "share_of_atoms": 0.025, "formation_energy_eV_per_atom": -0.28, "structure_is_from": "the Materials Project"}], "energy_above_that_mixture_meV_per_atom": 45}, "notes_on_the_results": {"notes": ["No lower state came from starting with parallel or opposed spins. The first, coarse run had moments, which died in the relaxation."]}, "run_times": {"relaxation_and_ground_state": ["The learned potential PET-MAD, first guess at the structure, which DFT may not use (9 atoms): 15 s on 4 vCPUs (AMD EPYC).", "r²SCAN single point, 4 runs (9 atoms): from 13 s (108 k-points, light settings) to 23 s (30 k-points, spin-polarised) on 4 vCPUs (AMD EPYC), summing to 64 s.", "r²SCAN single point, 9 runs: from 8 s (9 atoms, 108 k-points, spin-polarised, light settings) to 29 s (18 atoms, 54 k-points, spin-polarised, light settings) on 16 vCPUs (AMD EPYC), summing to 2.1 min.", "r²SCAN relaxation (9 atoms, 144 k-points, spin-polarised, 5 steps): 25 s on 16 vCPUs (AMD EPYC).", "r²SCAN single point with band energies (9 atoms, 162 k-points, bands at 236 k-points): 12 s on 16 vCPUs (AMD EPYC).", "Together these used 48 vCPU-minutes."]}}